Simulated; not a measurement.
{"formula": "La2Cu3Ge", "space_group": "Fmmm", "property": "electric field gradients and quadrupole couplings", "method": {"name": "r²SCAN", "program": "dft", "known_error": "In our tests on 74 crystals, 83 quadrupole couplings of various elements lay typically 10% from the measured ones, and within 25% four times in five, though small ones can be far off."}, "notes": ["The gradients are for atoms at rest. Vzz is the tensor's principal value of largest size. A coupling is the size of eQVzz/h, for the isotope's tabulated quadrupole moment Q (Stone, IAEA, INDC(NDS)-0833, 2021). A site's number counts its element's sites in the structure's order."], "caution": "Some of these results are doubtful; see the notes after them.", "structure": {"cell": {"a": 8.022, "b": 8.666, "c": 14.849}, "sites": [["La", "8f", 0.25, 0.25, 0.25], ["La", "8g", 0.2372, 0, 0], ["Cu", "8i", 0, 0, 0.1678], ["Cu", "16m", 0, 0.2484, 0.4162], ["Ge", "8i", 0, 0, 0.3355]], "relaxed_in": "r²SCAN", "starting_structure": "a calculated one from the Alexandria database"}, "values": {"sites": {"La1": {"Vzz_1e21_V_per_m2": 6.68, "asymmetry": 0.29, "isotope": "139La", "quadrupole_coupling_size_MHz": 33.3, "highest_NQR_line_MHz": 7.07}, "La2": {"Vzz_1e21_V_per_m2": 6.36, "asymmetry": 0.25, "isotope": "139La", "quadrupole_coupling_size_MHz": 31.7, "highest_NQR_line_MHz": 6.75}, "Cu1": {"Vzz_1e21_V_per_m2": 8.13, "asymmetry": 0.35, "Vzz_axis": "along a", "isotope": "63Cu", "quadrupole_coupling_size_MHz": 43.2, "highest_NQR_line_MHz": 22.1}, "Cu2": {"Vzz_1e21_V_per_m2": 7.59, "asymmetry": 0.46, "Vzz_axis": "along a", "isotope": "63Cu", "quadrupole_coupling_size_MHz": 40.4, "highest_NQR_line_MHz": 20.9}, "Ge": {"Vzz_1e21_V_per_m2": -1.94, "asymmetry": 0.18, "isotope": "73Ge", "quadrupole_coupling_size_MHz": 9.18, "highest_NQR_line_MHz": 1.53}}}, "ground_state": {"method": "r²SCAN", "program": "dft", "energy_above_hull_meV_per_atom": 45, "magnetic_order": "none"}, "notes_on_the_results": {"notes": ["By Löwdin's projections, Cu1's d orbitals hold 9.72 electrons, and dxy + dx²−y² − (dxz + dyz)/2 − dz² is −0.02, with z along the axis of Vzz; Cu2's d orbitals hold 9.72 electrons, and dxy + dx²−y² − (dxz + dyz)/2 − dz² is −0.01, with z along the axis of Vzz. These counts move charge from anions to cations, so they compare only between sites with like neighbours, and to about 0.03 electron. A positive imbalance makes Vzz more positive, but uneven p orbitals, which aren't counted, often outweigh it.", "At La1, La2 and Ge, a coarser mesh of k-points may change the gradient by up to a quarter, or by 0.04 × 10²¹ V/m² where it is small."]}, "run_times": {"this_property": ["r²SCAN single point with electric field gradients, 2 runs (12 atoms): 16 s (360 k-points) and 23 s (720 k-points) on 16 vCPUs (AMD EPYC).", "r²SCAN single point (12 atoms, 360 k-points): 23 s on 16 vCPUs (AMD EPYC).", "Together these used 17 vCPU-minutes."]}}